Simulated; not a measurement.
{"formula": "BaSn(PO4)2", "space_group": "P-3", "property": "spin–orbit splittings at the band edges", "method": {"name": "r²SCAN with spin–orbit coupling", "program": "dft", "known_error": "In our tests on 11 semiconductors with no atom heavier than tellurium, r²SCAN's split-off energies were typically 5% under the measured ones (in Carrier and Wei, arXiv:cond-mat/0403409), while its gaps are usually too narrow, and its spin splittings have had only one test against measurement (Sakano et al., arXiv:1205.3005)."}, "notes": ["The bands, and so the gap, were made self-consistent with spin–orbit coupling, with no atom moved.", "The crystal has an inversion, which with time reversal keeps every level twofold, so no band's spins are split.", "The remaining notes are on the crystal's structure and ground state.", "The gap in r²SCAN is typically 20 to 30% too narrow, by our tests."], "structure": {"cell": {"a": 4.916, "c": 7.842}, "sites": [["Ba", "1a", 0, 0, 0], ["Sn", "1b", 0, 0, 0.5], ["P", "2d", "1/3", "2/3", 0.2745], ["O", "2d", "1/3", "2/3", 0.0816], ["O", "6g", 0.0606, 0.3497, 0.3386]], "relaxed_in": "r²SCAN", "starting_structure": "a calculated one from the Alexandria database"}, "values": {"r²SCAN_gap_without_the_coupling_eV": 4.81, "r²SCAN_gap_with_the_coupling_eV": 4.8, "valence_top_at": "A", "conduction_bottom_at": "Γ", "valence_spin_splitting_meV": 0, "valence_spin_splitting_coefficient_α_eV_Å": 0, "conduction_spin_splitting_meV": 0, "conduction_spin_splitting_coefficient_α_eV_Å": 0}, "measured": ["Measured on BaSn(PO4)2 (C2/m): optical gap 3.65 eV (UV absorption edge, UV-Vis absorption)."], "ground_state": {"method": "r²SCAN", "program": "dft", "energy_above_hull_meV_per_atom": 0, "magnetic_order": "none"}, "notes_on_the_results": {"notes": ["Without the coupling, neither edge is a threefold level that lies clear of the other bands, so no split-off energy is given."]}, "run_times": {"this_property": ["r²SCAN+SOC single point with band energies (12 atoms, 75 k-points, with a search for the band edges over many further k-points): 8 s on 16 vCPUs (AMD EPYC)."]}}